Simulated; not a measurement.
{"formula": "Cs3BaCa2I9", "space_group": "P-3m1", "property": "electric field gradients and quadrupole couplings", "method": {"name": "r²SCAN+rVV10", "program": "dft", "known_error": "In our tests on 74 crystals, 83 quadrupole couplings of various elements lay typically 10% from the measured ones, and within 25% four times in five, though small ones can be far off."}, "notes": ["The gradients are for atoms at rest. Vzz is the tensor's principal value of largest size. A coupling is the size of eQVzz/h, for the isotope's tabulated quadrupole moment Q (Stone, IAEA, INDC(NDS)-0833, 2021). A site's number counts its element's sites in the structure's order.", "Spin–orbit coupling is left out, which can move the gradients at and beside I. In our tests it moved some heavy elements' by next to nothing, and Bi's in Bi₂Se₃ by over half.", "The remaining notes are on the crystal's structure and ground state.", "The gap of a halide in r²SCAN+rVV10 is typically 25 to 35% too narrow, by our tests.", "With spin–orbit coupling a gap in r²SCAN+rVV10 is usually too narrow, so it needn't be nearer the real one than the gap without."], "values": {"sites": {"Cs1": {"Vzz_1e21_V_per_m2": -0.65, "asymmetry": 0.0, "isotope": "133Cs", "quadrupole_coupling_size_MHz": 0.054, "highest_NQR_line_MHz": 0.012}, "Cs2": {"Vzz_1e21_V_per_m2": 0.86, "asymmetry": 0.0, "isotope": "133Cs", "quadrupole_coupling_size_MHz": 0.071, "highest_NQR_line_MHz": 0.015}, "Ba": {"Vzz_1e21_V_per_m2": -3.69, "asymmetry": 0.0, "isotope": "137Ba", "quadrupole_coupling_size_MHz": 21.1, "highest_NQR_line_MHz": 10.5}, "Ca": {"Vzz_1e21_V_per_m2": 0.053, "asymmetry": 0.0, "isotope": "43Ca", "quadrupole_coupling_size_MHz": 0.052, "highest_NQR_line_MHz": 0.011}, "I1": {"Vzz_1e21_V_per_m2": 12.5, "asymmetry": 0.13, "Vzz_axis": "towards a neighbouring Ca", "isotope": "127I", "quadrupole_coupling_size_MHz": 208, "highest_NQR_line_MHz": 62.2}, "I2": {"Vzz_1e21_V_per_m2": 8.45, "asymmetry": 0.36, "Vzz_axis": "along its bonds to Ba and Ca", "isotope": "127I", "quadrupole_coupling_size_MHz": 141, "highest_NQR_line_MHz": 41.2}}}, "structure": {"cell": {"a": 8.779, "c": 11.202}, "sites": [["Cs", "1a", 0, 0, 0], ["Cs", "2d", "1/3", "2/3", 0.2947], ["Ba", "1b", 0, 0, 0.5], ["Ca", "2d", "1/3", "2/3", 0.8429], ["I", "3e", 0.5, 0, 0], ["I", "6i", 0.1696, 0.8304, 0.6869]], "relaxed_in": "r²SCAN+rVV10", "starting_structure": "a calculated one from the Alexandria database"}, "ground_state": {"method": "r²SCAN+rVV10", "program": "dft", "energy_above_hull_meV_per_atom": 68, "magnetic_order": "none"}, "notes_on_the_results": {"notes": ["By Löwdin's projections, I1's p orbital along the axis of Vzz holds 1.77 electrons, and the two across it 1.85 each on average; I2's p orbital along the axis of Vzz holds 1.75 electrons, and the two across it 1.85 each on average. These counts move charge from anions to cations, so they compare only between sites with like neighbours, and to about 0.03 electron. In our tests an imbalance of under 0.2 electron followed the gradient poorly."]}, "run_times": {"this_property": ["r²SCAN+rVV10 single point with electric field gradients (15 atoms, 72 k-points): 15 s on 16 vCPUs (Intel Xeon).", "r²SCAN+rVV10 single point (15 atoms, 72 k-points): 21 s on 16 vCPUs (Intel Xeon).", "Together these used 9.6 vCPU-minutes."]}}